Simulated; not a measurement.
{"formula": "Li4FeW2SbO12", "space_group": "P1", "property": "altermagnetism and spin splitting", "method": {"name": "r²SCAN+U (U = 2.5 eV on Fe and 3 eV on W)", "program": "dft", "known_error": "Its classing of a given order agreed with a second analysis for all 137 antiferromagnets in our tests, so it is as sure as the calculated order and structure."}, "notes": ["These values belong to the calculated collinear order, which may well not be the real one, and another order would have others.", "In the calculated order, spins are opposed in all of the Fe–Fe pairs at 5.08 Å and in none at 5.38 Å. The real crystal's pattern can be another.", "The values leave out spin–orbit coupling.", "The remaining notes are on the crystal's structure and ground state.", "In our tests on oxides, the gap in r²SCAN with a U missed measured ones by 0.5 eV on average, and was about as often too wide as too narrow.", "r²SCAN+U can choose the wrong magnetic order, or give one to a crystal that really has none."], "structure": {"cell": {"a": 5.079, "b": 5.379, "c": 7.397, "alpha": 85.66, "beta": 89.96, "gamma": 89.91}, "sites": [["Li", "1a", 0, 0, 0], ["Li", "1a", 0.0065, 0.0018, 0.5267], ["Li", "1a", 0.5014, 0.3546, 0.9398], ["Li", "1a", 0.508, 0.4728, 0.5271], ["Fe", "1a", 0.0034, 0.4243, 0.728], ["W", "1a", 0.0099, 0.4199, 0.2268], ["W", "1a", 0.5009, 0.9072, 0.7297], ["Sb", "1a", 0.5077, 0.9124, 0.2308], ["O", "1a", 0.1247, 0.3923, 0.9845], ["O", "1a", 0.1883, 0.0954, 0.2888], ["O", "1a", 0.2029, 0.7246, 0.6578], ["O", "1a", 0.3152, 0.2051, 0.6652], ["O", "1a", 0.3195, 0.5902, 0.2898], ["O", "1a", 0.3771, 0.911, 0.9769], ["O", "1a", 0.6394, 0.8947, 0.4777], ["O", "1a", 0.674, 0.5943, 0.7771], ["O", "1a", 0.7061, 0.2131, 0.1497], ["O", "1a", 0.805, 0.087, 0.7789], ["O", "1a", 0.8224, 0.7159, 0.1572], ["O", "1a", 0.8798, 0.3923, 0.4606]], "relaxed_in": "r²SCAN+U (U = 2.5 eV on Fe and 3 eV on W)", "starting_structure": "a calculated one from the Alexandria database"}, "values": {"is_altermagnet": false, "largest_spin_moment_within_a_sphere_μB": 3.96}, "ground_state": {"method": "r²SCAN+U", "program": "dft", "energy_above_hull_meV_per_atom": 42, "magnetic_order": "antiferromagnetic"}, "notes_on_the_results": {"notes": ["It isn't an altermagnet, since a translation takes one spin's atoms to the other's, which makes the two spins' bands the same at every k-point. None of the orders that were searched is one."]}}